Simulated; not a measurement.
{"material": "Au(111) on MgWO₄(−111) (wolframite structure)", "family": "metal films on oxides and halides", "design": {"metal": "Au(111)", "substrate": "MgWO4(-111)"}, "interface": "Au(111) on MgWO₄(−111) (wolframite structure)", "metal_structure": "fcc", "model": "A clean film on a clean face, at 0 K. It is strained to a common cell with at least six of its atoms to a layer, and never to a smaller one or a multiple of that, even where the two lattices match, so it usually meets the face at many different sites. The work of adhesion is the work to part them, or twice the metal's surface energy if that is less. The contact angle follows from it by the Young–Dupré equation.", "method": "r²SCAN+rVV10 with PAW at 450 eV, in the DFT code. The learned potential PET-MAD searched for the face's reconstruction and the film's placing, and DFT relaxed the lowest that it found, with the ceramic's lower half held and the film's outer layers rigid. There is no dipole correction. Each material's crystal and surface energy, and an insulator's band edges, were calculated once beforehand, and aren't among this design's timed runs.", "check_against_measurements": {"summary": "The work of adhesion was compared with published wetting, mostly read at second hand (Harding 1970, Ogino 1973, Li 1992, Gladkikh 2015, and others). Nearly all is of liquid drops, whose works were divided by 0.78, the median ratio of the liquids' measured tensions to the calculated surface energies. On 46 pairs, changes were 0.73 J/m² off, against 0.84 for predicting none, but changes of substrate alone were no better than predicting none, and Fe, Co and Ni on silica came out about 1 J/m² too low. So the least change is supported only for a change of metal. A single contact angle, fitted to all pairs, does better, at 0.60. Pairs that reacted in the laboratory were left out, though some are allowed here, such as Ti on MgO. The angle was not scored, and the height and the barrier are unchecked. Three pairs that were found later, on Y₂O₃ and BaTiO₃, were missed by 0.4 to 0.6 J/m², and leave those figures nearly as they are. Only 16 of the listed crystals were compared, so the rest are unchecked, as are films of Sb, Bi and compounds.", "properties": {"work of adhesion": {"bar": "missed, with an error in a change of 0.73 J/m² where at most 0.45 was allowed, and 73% of signs right where 80% were needed", "least_change_taken_as_resolved": "0.8 J/m²"}}, "failed": {"a work of adhesion's change between two substrates": "an error in a change of 0.68 J/m², against a bar of 0.45 and 0.60 for predicting no change"}}, "warnings": ["There is no Hubbard U, and no spin unless the metal is a magnet, so electrons that pass to the oxide's cations are poorly described."], "work_of_adhesion_J_per_m2": 0.5, "work_to_part_J_per_m2": 0.5, "work_to_part_before_sides_relax_J_per_m2": 0.53, "work_to_part_by_PET_MAD_J_per_m2": 0.04, "given_back_as_sides_relax_J_per_m2": {"film": 0.01, "ceramic": 0.02}, "contact_angle_degrees": 126, "metal_surface_energy_J_per_m2": 1.22, "ceramic_surface_energy_mean_of_both_faces_J_per_m2": 1.1, "first_layer_above_highest_ceramic_atom_angstrom": 2.43, "first_layer_to_nearest_ceramic_atom": {"Au–O": {"least_angstrom": 2.54, "mean_angstrom": 3.05, "film_atoms": 12, "film_atoms_near_the_least": 3, "near_means_within_angstrom": 0.35}, "Au–Mg": {"least_angstrom": 3.22, "mean_angstrom": 3.95, "film_atoms": 12, "film_atoms_near_the_least": 2, "near_means_within_angstrom": 0.35}, "Au–W": {"least_angstrom": 3.64, "mean_angstrom": 4.03, "film_atoms": 12, "film_atoms_near_the_least": 6, "near_means_within_angstrom": 0.35}}, "in_the_top_angstrom_of_a_cell_of_the_bare_face": "5 O and 1 Mg", "area_angstrom2": 89.1, "film_principal_strains": [0.0679, -0.0446], "angle_as_laid_between_film_shortest_in_plane_bond_and_face_shortest_repeat_degrees": 21.2, "k_mesh": [4, 2, 1], "electron_barrier_with_HSE06_edges_eV": 1.05, "ceramic_HSE06_gap_on_its_mesh_eV": 4.88, "barrier_range_over_the_middle_atoms_eV": 1.31, "barrier_definition": "The bulk's HSE06 conduction edge, lined up on the electrostatic potential at the slab's middle atoms, less the slab's r²SCAN+rVV10 Fermi level. The range is the span of those atoms' line-ups. That span is between single sites of a thin, relaxed slab, and isn't the mean's error. In 173 test designs the innermost atoms alone moved the mean by at most about 0.25 eV.", "bulk_HSE06_and_r2SCAN_edges_seconds_on_16_CPUs": 31, "crystals": ["MgWO₄ is indexed in P2/c, with a = 4.668 Å, b = 5.663 Å, c = 4.911 Å, β = 90.5°, as DFT relaxed it. It started from the Crystallography Open Database's entry 9013903, which PET-MAD relaxed first."], "structure_relaxed_by_PET_MAD": {"cell_angstrom": [[-3.546, 6.604, 0.0], [-9.95, -6.604, 0.0], [0.0, 0.0, 28.789]], "elements": ["O", "O", "O", "O", "O", "O", "Mg", "Mg", "W", "W", "O", "O", "O", "O", "W", "W", "Mg", "Mg", "O", "O", "O", "O", "O", "O", "O", "O", "O", "O", "O", "O", "Mg", "Mg", "W", "W", "O", "O", "O", "O", "W", "W", "Mg", "Mg", "O", "O", "O", "O", "O", "O", "O", "O", "O", "O", "O", "O", "Mg", "Mg", "W", "W", "O", "O", "O", "O", "W", "W", "Mg", "Mg", "O", "O", "O", "O", "O", "O", "Au", "Au", "Au", "Au", "Au", "Au", "Au", "Au", "Au", "Au", "Au", "Au", "Au", "Au", "Au", "Au", "Au", "Au", "Au", "Au", "Au", "Au", "Au", "Au", "Au", "Au", "Au", "Au", "Au", "Au", "Au", "Au", "Au", "Au", "Au", "Au", "Au", "Au", "Au", "Au", "Au", "Au", "Au", "Au", "Au", "Au", "Au", "Au"], "positions_angstrom": [[-7.535, -0.64, 5.558], [-4.333, 5.964, 5.558], [-11.726, -0.761, 5.5], [-4.978, -0.761, 5.5], [-2.568, 1.388, 5.835], [-9.316, 1.388, 5.835], [-4.5, 1.281, 6.33], [-11.248, 1.281, 6.33], [-2.814, 4.795, 6.505], [-6.016, -1.809, 6.505], [-9.692, -4.808, 6.384], [-6.49, 1.796, 6.384], [-4.17, 3.505, 6.311], [-7.372, -3.099, 6.311], [-1.201, 0.702, 6.677], [-7.949, 0.702, 6.677], [-9.344, -2.774, 6.902], [-6.141, 3.83, 6.902], [-11.418, -2.784, 7.237], [-4.67, -2.784, 7.237], [-9.216, -0.82, 7.54], [-2.468, -0.82, 7.54], [-3.259, 5.909, 7.842], [-6.461, -0.695, 7.842], [-4.222, 1.098, 8.379], [-10.97, 1.098, 8.379], [-1.533, 1.204, 8.526], [-8.28, 1.204, 8.526], [-9.166, -3.447, 8.833], [-5.964, 3.157, 8.833], [-11.18, -3.504, 9.286], [-7.978, 3.1, 9.286], [-9.579, -0.259, 9.321], [-2.831, -0.259, 9.321], [-3.245, 3.527, 9.45], [-6.447, -3.077, 9.45], [-10.939, -1.393, 9.581], [-4.191, -1.393, 9.581], [-4.604, 2.377, 9.723], [-7.806, -4.227, 9.721], [-12.949, -0.954, 9.837], [-6.201, -0.956, 9.835], [-8.238, -1.023, 10.246], [-5.038, 5.582, 10.249], [-5.928, 0.933, 10.539], [-9.13, -5.67, 10.538], [-3.237, 1.028, 10.674], [-9.984, 1.026, 10.674], [-10.942, -3.75, 11.214], [-7.743, 2.845, 11.222], [-4.991, 2.951, 11.513], [-8.187, -3.653, 11.509], [-2.791, 4.932, 11.854], [-5.986, -1.674, 11.852], [-8.066, -1.715, 12.158], [-4.861, 4.892, 12.165], [-9.452, -5.172, 12.371], [-6.249, 1.423, 12.372], [-10.032, -1.374, 12.724], [-3.285, -1.383, 12.734], [-0.961, 0.342, 12.678], [-7.706, 0.336, 12.675], [-11.395, -2.657, 12.556], [-4.646, -2.662, 12.561], [-2.944, 0.836, 12.738], [-9.7, 0.816, 12.74], [-4.883, 0.731, 13.219], [-11.635, 0.739, 13.223], [-2.484, 2.843, 13.536], [-5.702, -3.744, 13.549], [-9.853, -3.816, 13.504], [-6.661, 2.77, 13.523], [-9.999, 6.047, 16.151], [-9.618, 3.298, 16.158], [-9.27, 0.532, 16.143], [-12.443, 4.404, 16.135], [-12.092, 1.64, 16.199], [-11.764, -1.11, 16.121], [-14.937, 2.75, 16.194], [-14.618, -0.006, 16.13], [-14.236, -2.731, 16.146], [-17.436, 1.106, 16.176], [-7.152, 4.97, 16.14], [-6.745, 2.214, 16.177], [-9.198, 7.559, 18.555], [-8.831, 4.805, 18.545], [-8.478, 2.054, 18.539], [-11.68, 5.906, 18.566], [-11.314, 3.155, 18.549], [-10.963, 0.398, 18.562], [-14.159, 4.257, 18.547], [-13.817, 1.502, 18.552], [-13.451, -1.242, 18.553], [-16.66, 2.609, 18.559], [-16.295, -0.145, 18.561], [-5.992, 3.712, 18.551], [-4.873, 2.452, 20.922], [-8.066, 6.304, 20.922], [-7.713, 3.552, 20.922], [-7.36, 0.801, 20.922], [-10.553, 4.653, 20.922], [-10.2, 1.902, 20.922], [-9.848, -0.85, 20.922], [-13.041, 3.002, 20.922], [-12.688, 0.25, 20.922], [-12.335, -2.501, 20.922], [-15.528, 1.351, 20.922], [-15.176, -1.4, 20.922], [-9.842, 6.121, 23.289], [-9.489, 3.369, 23.289], [-9.136, 0.617, 23.289], [-12.329, 4.47, 23.289], [-11.976, 1.718, 23.289], [-11.624, -1.034, 23.289], [-14.817, 2.819, 23.289], [-14.464, 0.067, 23.289], [-14.111, -2.685, 23.289], [-17.304, 1.168, 23.289], [-7.002, 5.02, 23.289], [-6.649, 2.268, 23.289]]}, "structure_relaxed_by_DFT": {"cell_angstrom": [[-3.546, 6.604, 0.0], [-9.95, -6.604, 0.0], [0.0, 0.0, 28.789]], "elements": ["O", "O", "O", "O", "O", "O", "Mg", "Mg", "W", "W", "O", "O", "O", "O", "W", "W", "Mg", "Mg", "O", "O", "O", "O", "O", "O", "O", "O", "O", "O", "O", "O", "Mg", "Mg", "W", "W", "O", "O", "O", "O", "W", "W", "Mg", "Mg", "O", "O", "O", "O", "O", "O", "O", "O", "O", "O", "O", "O", "Mg", "Mg", "W", "W", "O", "O", "O", "O", "W", "W", "Mg", "Mg", "O", "O", "O", "O", "O", "O", "Au", "Au", "Au", "Au", "Au", "Au", "Au", "Au", "Au", "Au", "Au", "Au", "Au", "Au", "Au", "Au", "Au", "Au", "Au", "Au", "Au", "Au", "Au", "Au", "Au", "Au", "Au", "Au", "Au", "Au", "Au", "Au", "Au", "Au", "Au", "Au", "Au", "Au", "Au", "Au", "Au", "Au", "Au", "Au", "Au", "Au", "Au", "Au"], "positions_angstrom": [[-7.535, -0.64, 5.558], [-4.333, 5.964, 5.558], [-11.726, -0.761, 5.5], [-4.978, -0.761, 5.5], [-2.568, 1.388, 5.835], [-9.316, 1.388, 5.835], [-4.5, 1.281, 6.33], [-11.248, 1.281, 6.33], [-2.814, 4.795, 6.505], [-6.016, -1.809, 6.505], [-9.692, -4.808, 6.384], [-6.49, 1.796, 6.384], [-4.17, 3.505, 6.311], [-7.372, -3.099, 6.311], [-1.201, 0.702, 6.677], [-7.949, 0.702, 6.677], [-9.344, -2.774, 6.902], [-6.141, 3.83, 6.902], [-11.418, -2.784, 7.237], [-4.67, -2.784, 7.237], [-9.216, -0.82, 7.54], [-2.468, -0.82, 7.54], [-3.259, 5.909, 7.842], [-6.461, -0.695, 7.842], [-4.222, 1.098, 8.379], [-10.97, 1.098, 8.379], [-1.533, 1.204, 8.526], [-8.28, 1.204, 8.526], [-9.166, -3.447, 8.833], [-5.964, 3.157, 8.833], [-11.18, -3.504, 9.286], [-7.978, 3.1, 9.286], [-9.579, -0.259, 9.321], [-2.831, -0.259, 9.321], [-3.245, 3.527, 9.45], [-6.447, -3.077, 9.45], [-10.939, -1.393, 9.581], [-4.191, -1.393, 9.581], [-4.606, 2.377, 9.721], [-7.809, -4.228, 9.72], [-12.952, -0.961, 9.846], [-6.205, -0.963, 9.843], [-8.241, -1.031, 10.239], [-5.042, 5.575, 10.244], [-5.932, 0.93, 10.508], [-9.134, -5.672, 10.508], [-3.236, 1.032, 10.664], [-9.982, 1.03, 10.665], [-10.926, -3.733, 11.203], [-7.724, 2.866, 11.212], [-4.995, 2.949, 11.503], [-8.189, -3.655, 11.499], [-2.789, 4.914, 11.84], [-5.984, -1.686, 11.839], [-8.065, -1.721, 12.181], [-4.857, 4.887, 12.191], [-9.467, -5.162, 12.34], [-6.264, 1.431, 12.34], [-10.032, -1.372, 12.705], [-3.285, -1.38, 12.72], [-0.962, 0.348, 12.638], [-7.708, 0.341, 12.629], [-11.392, -2.66, 12.562], [-4.646, -2.662, 12.567], [-2.957, 0.819, 12.746], [-9.713, 0.798, 12.761], [-4.907, 0.728, 13.182], [-11.662, 0.736, 13.189], [-2.496, 2.802, 13.484], [-5.727, -3.778, 13.494], [-9.869, -3.818, 13.491], [-6.684, 2.763, 13.514], [-10.07, 6.059, 15.916], [-9.702, 3.306, 15.946], [-9.33, 0.526, 15.944], [-12.488, 4.414, 15.917], [-12.147, 1.643, 16.01], [-11.824, -1.106, 15.896], [-15.005, 2.754, 15.998], [-14.684, 0.001, 15.909], [-14.293, -2.708, 15.918], [-17.503, 1.124, 15.98], [-7.223, 4.995, 15.921], [-6.811, 2.229, 15.991], [-9.234, 7.55, 18.29], [-8.85, 4.802, 18.271], [-8.513, 2.052, 18.27], [-11.698, 5.902, 18.3], [-11.34, 3.154, 18.288], [-10.991, 0.388, 18.296], [-14.177, 4.253, 18.272], [-13.855, 1.495, 18.286], [-13.469, -1.242, 18.279], [-16.702, 2.613, 18.294], [-16.32, -0.144, 18.292], [-6.012, 3.716, 18.278], [-4.846, 2.417, 20.606], [-8.039, 6.269, 20.606], [-7.687, 3.517, 20.606], [-7.334, 0.766, 20.606], [-10.527, 4.618, 20.606], [-10.174, 1.866, 20.606], [-9.821, -0.885, 20.606], [-13.014, 2.967, 20.606], [-12.662, 0.215, 20.606], [-12.309, -2.536, 20.606], [-15.502, 1.316, 20.606], [-15.149, -1.436, 20.606], [-9.815, 6.086, 22.973], [-9.462, 3.334, 22.973], [-9.11, 0.582, 22.973], [-12.303, 4.435, 22.973], [-11.95, 1.683, 22.973], [-11.597, -1.069, 22.973], [-14.79, 2.784, 22.973], [-14.437, 0.032, 22.973], [-14.085, -2.72, 22.973], [-17.278, 1.133, 22.973], [-6.975, 4.985, 22.973], [-6.622, 2.233, 22.973]]}, "run_times": ["search of a film's placings with PET-MAD (120 atoms): 83 s on 16 vCPUs (Intel Xeon).", "r²SCAN+rVV10 relaxation of a slab, 5 runs (48 to 120 atoms): 52 to 490 s each on 16 vCPUs (AMD EPYC).", "r²SCAN+rVV10 levels of a slab (120 atoms): 161 s on 16 vCPUs (AMD EPYC)."]}